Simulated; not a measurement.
{"formula": "Sr4Al6O12Se", "space_group": "I-43m", "property": "piezoelectric response", "method": {"name": "r²SCAN, from the Berry phases and stresses of strained cells, the Born charges and the vibrations at Γ, at 0 K", "program": "dft", "known_error": "In our tests of r²SCAN on three crystals like wurtzite, d₃₃ was 2 to 20% from the measured one, and a soft crystal's coefficients, or those whose electrons' and atoms' parts largely cancel, can be much further off."}, "notes": ["The coefficients are the independent ones of one domain, in Voigt's notation, with x along a and y in the plane of a and b. e is for a held strain, and d for a free crystal. Both change sign in the inverted crystal.", "The remaining notes are on the crystal's structure and ground state.", "The gap in r²SCAN is typically 20 to 30% too narrow, by our tests."], "structure": {"cell": {"a": 9.319}, "sites": [["Sr", "8c", 0.1921, 0.1921, 0.1921], ["Al", "12d", 0.25, 0.5, 0], ["O", "24g", 0.1537, 0.1537, 0.453], ["Se", "2a", 0, 0, 0]], "relaxed_in": "r²SCAN", "starting_structure": "a calculated one from the Materials Project"}, "values": {"largest_longitudinal_e_C_per_m2": 0.6, "largest_longitudinal_d_pC_per_N": 7.0, "largest_shear_d_pC_per_N": 12.1, "size_of_hydrostatic_d_pC_per_N": 0.0, "largest_longitudinal_g_mV_m_per_N": 80.9, "largest_thickness_coupling_k2_percent": 3.0, "largest_shear_thickness_coupling_k2_percent": 7.3, "largest_clamped_film_e31f_C_per_m2": 0.55, "largest_harvesting_figure_GPa": 3.7, "e_C_per_m2": {"e14": 0.52}, "d_pC_per_N": {"d14": 12.1}, "elastic_constants_GPa": {"C11": 122, "C12": 71.6, "C44": 42.9}}, "ground_state": {"method": "r²SCAN", "program": "dft", "energy_above_hull_meV_per_atom": 2, "magnetic_order": "none"}, "notes_on_the_results": {"notes": ["The longitudinal e is largest in size along [111], at +0.60 C/m². Of that, 0.00 comes from the electrons with the atoms held, and +0.60 from the atoms' shifts, to which the vibration at 68 cm⁻¹ (52% O and 35% Sr, by kinetic energy) gives +0.44.", "A plate's most nearly longitudinal thickness vibration has a coupling k² of up to 3.0%, with the plate's normal along [111]. Along it, the static permittivity with the cell held is 9.1, and the stiffness against stretching is 146 GPa. A shear thickness vibration's k² is up to 7.3%, with the normal along [110]. Its motion is along (x, y, z) = (0.00, 0.00, 1.00), with an e of 0.52 C/m² in size and a stiffness at zero field of 42.9 GPa. The static permittivity along that normal is 9.1.", "In a film that its substrate holds in the plane, the transverse coefficient e₃₁,f, which is the charge on its faces for a stretch in the plane, is up to 0.55 C/m² in size, with the film's normal along (x, y, z) = (0.54, 0.54, 0.64). With that normal, e₃₁,f is −0.55 C/m² for a stretch along (x, y, z) = (0.71, −0.71, 0.00), against −0.51 for one across that. Of the −0.55, 0.00 comes from the electrons with the atoms held, and −0.55 from the atoms' shifts, to which the vibration at 68 cm⁻¹ (52% O and 35% Sr, by kinetic energy) gives −0.40. The harvesting figure e₃₁,f²/ε is up to 3.7 GPa, with the normal along (x, y, z) = (0.55, 0.55, 0.64), where the film's relative permittivity is 9.4.", "In size, the largest longitudinal d is 7.0 pC/N, along [111]. The largest voltage coefficient g of a plate with electrodes on its faces, which is d over the free crystal's permittivity, both along its normal, is 80.9 mV m/N, along [111]. The largest shear coefficient of any cut is 12.1 pC/N in size, with the field along [001], and the shear in the plane normal to the field. The crystal isn't polar, so an equal pressure on all sides gives no polarisation."]}, "run_times": {"this_property": ["r²SCAN DFPT Γ-point phonons, permittivity and Born charges with their ground state (23 atoms, 3×3×3 k-mesh, further k-points of its own for the field's response): 6 s on one H100 GPU.", "r²SCAN single point with Berry-phase polarisation, 3 runs (23 atoms, 3×3×3 k-mesh): 10 to 16 s each on 4 vCPUs (AMD EPYC), summing to 38 s.", "Together these used 2.5 vCPU-minutes and 6 s of an H100."]}}